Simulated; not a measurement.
{"formula": "Fe2Rh9Pd", "space_group": "P4/mmm", "property": "altermagnetism and spin splitting", "method": {"name": "r²SCAN", "program": "dft", "known_error": "Its classing of a given order agreed with a second analysis for all 137 antiferromagnets in our tests, so it is as sure as the calculated order and structure."}, "notes": ["In the calculated order, spins are opposed in all of the Fe–Fe pairs at 3.77 Å and in none at 3.80 Å. The real crystal's pattern can be another.", "The remaining notes are on the crystal's structure and ground state.", "r²SCAN puts the magnetic metals Cr, Fe and Co too low in energy beside many of their compounds, so one that has been made can seem unstable, most of all where that element is among its competing phases.", "r²SCAN can give a metal moments that are too large, or that the real one lacks, and can choose the wrong order."], "values": {"is_altermagnet": false, "largest_spin_moment_within_a_sphere_μB": 3.37}, "structure": {"cell": {"a": 3.795, "c": 11.381}, "sites": [["Fe", "2g", 0, 0, 0.3344], ["Rh", "1c", 0.5, 0.5, 0], ["Rh", "2e", 0, 0.5, 0.5], ["Rh", "2h", 0.5, 0.5, 0.3357], ["Rh", "4i", 0, 0.5, 0.1719], ["Pd", "1a", 0, 0, 0]], "relaxed_in": "r²SCAN", "starting_structure": "a calculated one from the Alexandria database"}, "ground_state": {"method": "r²SCAN", "program": "dft", "energy_above_hull_meV_per_atom": 47, "magnetic_order": "antiferromagnetic"}, "notes_on_the_results": {"notes": ["It isn't an altermagnet, since an inversion takes one spin's atoms to the other's, which makes the two spins' bands the same at every k-point. None of the orders that were searched is one."]}}